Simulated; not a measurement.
{"step": "CH3CHO* → CH3CO* + H*", "face": "Pt(111)", "about": "Part of a network of reactions for the thermal atomic layer deposition of Pt on itself. The slab was cut from the crystal at rev-vdW-DF2's lattice (a = 3.954 Å), and is 6.8 Å thick, with its lowest 50% of atoms held. In rev-vdW-DF2's tests of this slab with Cl, CO and an adatom, a finer k-mesh than the energies' moved an energy of adsorption by up to 0.02 eV (1.5%), a wider cell (where the site was the same) by 0.03 eV (1.7%), and more held layers by 0.04 eV (2.7%), where the percentages are of those energies' mean size.", "method": "Plane-wave PAW DFT in our DFT code. rev-vdW-DF2 made the structures and vibrations, from starts that learned potentials proposed, and r²SCAN+rVV10, optB88-vdW and RPBE are single points on those structures. optB88-vdW is close kin to rev-vdW-DF2, so their agreement shows little, and RPBE has no dispersion, so it binds large fragments too weakly. A star marks what is adsorbed. Each fragment is alone in its cell on a clean face, where a film that grows is crowded and rough. Energies are electronic, with no zero-point energy unless they say so. The slab is Pt76, with its lowest 38 atoms held, in a cell of 1.29 nm² by 25 Å, with a dipole correction. Its k-mesh is 2×2 shifted for structures and 3×3 shifted for energies, which are extrapolated from a Gaussian smearing of 0.2 eV. Each energy had a search for lower electronic states. rev-vdW-DF2's also tested for a magnet, and the other methods have spin only where it found one. Wavenumbers are with the slab held still, so by the reduced mass the stretch of a bond to one of its atoms is too low, by up to about half where that atom is much the lighter. Reactants and products are each at their lowest found, and apart, from runs that aren't among those timed here. Free molecules and solids were relaxed in rev-vdW-DF2 too, in cells and meshes of their own, and each method has one cutoff for them and the slab. Atoms count as bonded within 1.22 times the sum of their covalent radii plus 0.1 Å, and hollows of different stacking aren't told apart.", "search": "The learned potential PET-MAD began 18 scans and 40 guesses with the bonds half made, and refined the lowest, which it also tried at 24 other places. Another learned potential climbed from 32 copies of the lowest tops. DFT tried 2 of the lowest paths, and a lower one may exist. Moves between sites and conformers are taken to be faster than the step. One calculator jumped between all these structures, which is the likely cause of any warning on its trajectory's energy.", "known_errors": ["Against 15 barriers of small molecules on Ru, Rh, Ir and NiAl, derived from measurements (three are those of functionals that match molecular beams, one of them RPBE), the mean absolute error was 0.41 eV (46% of the mean size) in rev-vdW-DF2, 0.50 (55%) in r²SCAN+rVV10, 0.35 (39%) in optB88-vdW and 0.16 (18%) in RPBE. On average rev-vdW-DF2 put the 7 from the gas 0.56 eV (77%) too low, the 5 splittings on the surface 0.29 eV (31%) too low and the 3 recombinations 0.28 eV (22%) too high. In rev-vdW-DF2, 29 differences between them of over 0.2 eV (0.87 on average) were 58% off, and 86% had the right sign. So rev-vdW-DF2 missed our pass mark (0.2 eV and 25%, with differences under 50% off and 85% right in sign). RPBE met it. Trends between faces are barely tested. No measured case had a halogen, a precursor or a large ligand, or was on Mo or a silicide.", "A random 162 steps were searched again on PET-MAD alone, about three times as hard and from another seed. In rev-vdW-DF2 its top was over 0.1 eV lower (about 14% of a typical barrier) in 24, and that much higher in 11. Only 10 of the lower ones were converged saddles that lead to the products, and those were at most 0.5 eV lower.", "As a test of the program alone, VASP made r²SCAN+rVV10 single points on the same structures for 1099 steps of smaller fragments without spin. Its barriers differed from our DFT code's by a mean 0.004 eV (0.6% of their mean size), and by at most 0.03."], "outcome": "The top is a saddle that was converged on DFT's forces, with a negative curvature along its mode. DFT relaxations from its two sides gave the structures before and after it. Those could stop at 0.05 eV/Å, so either may be a shelf and no true minimum.", "top_above_the_reactants_eV": {"rev-vdW-DF2": 0.11, "r²SCAN+rVV10": 0.14, "optB88-vdW": 0.13, "RPBE": 0.01, "range": "0.13 eV, of values near zero (0.03 eV without RPBE)"}, "top_above_the_free_molecule_eV": {"rev-vdW-DF2": -0.49, "r²SCAN+rVV10": -0.78, "optB88-vdW": -0.44, "RPBE": 0.47, "range": "1.25 eV, 229% of their mean size (0.34 eV without RPBE)", "signs": "differ, but only by RPBE's"}, "reaction_energy_eV": {"rev-vdW-DF2": -0.87, "r²SCAN+rVV10": -0.94, "optB88-vdW": -0.81, "RPBE": -0.99, "range": "0.18 eV, 20% of their mean size (0.13 eV without RPBE)", "signs": "agree"}, "rates": {"about": "By transition-state theory, at kT/h over the highest in free energy of the top and the two sides, with no tunnelling, diffusion or count of equivalent paths. Where two fragments meet, a constant is per site, and is to be multiplied by both coverages. The adsorbate's atoms vibrate harmonically on a rigid slab, with imaginary modes and those under 50 cm⁻¹ raised to that, which understates the entropy of what is loosely bound.", "°C": [200, 300, 400], "forward": {"rev-vdW-DF2_zero_point_change_to_the_top_eV": -0.09, "rev-vdW-DF2_prefactor_over_the_top_at_300_°C_per_s": "3.7e+12", "log10_rate_constant_per_s": {"rev-vdW-DF2": [12.4, 12.4, 12.5], "r²SCAN+rVV10": [11.9, 12.1, 12.2], "optB88-vdW": [12.1, 12.2, 12.3], "RPBE": [13.0, 13.1, 13.1], "range": [1.1, 1.0, 0.9], "range_without_RPBE": [0.5, 0.3, 0.3]}}, "backward": {"rev-vdW-DF2_zero_point_change_to_the_top_eV": 0.06, "rev-vdW-DF2_prefactor_over_the_top_at_300_°C_per_s": "6.0e+11", "log10_rate_constant_per_s": {"rev-vdW-DF2": [0.8, 2.7, 4.0], "r²SCAN+rVV10": [-0.4, 1.7, 3.2], "optB88-vdW": [1.1, 3.0, 4.3], "RPBE": [0.1, 2.3, 3.8], "range": [1.5, 1.3, 1.1], "range_without_RPBE": [1.5, 1.3, 1.1]}}, "from_the_gas": {"about": "Of an ideal gas that is trapped at every collision, and then either leaves or takes this step, on 15 sites a nm².", "collisions_per_site_and_s_at_10_Pa": [12000.0, 11000.0, 10000.0], "log10_chance_per_collision": {"rev-vdW-DF2": [-0.3, -0.9, -1.5], "r²SCAN+rVV10": [0.0, 0.0, -0.1], "optB88-vdW": [-0.6, -1.3, -1.8], "RPBE": [-10.6, -9.5, -8.7], "range": [10.6, 9.5, 8.6], "range_without_RPBE": [0.6, 1.3, 1.7]}}}, "in_rev-vdW-DF2": {"apart": {"CH3CHO*": "C to 1 Pt; O to 2 Pt", "CH3CO*": "C to 1 Pt; O to 1 Pt", "H*": "H to 3 Pt"}, "along_the_path": {"before": {"eV_against_the_top_on_the_structures_mesh": -0.09, "parting_C5–H6_Å": 1.11, "bonded": "C to 1 Pt; O to 1 Pt"}, "top": {"eV_against_the_top_on_the_structures_mesh": 0.0, "parting_C5–H6_Å": 1.21, "bonded": "C to 1 Pt; H to 1 Pt; O to 1 Pt"}, "after": {"eV_against_the_top_on_the_structures_mesh": -0.88, "parting_C5–H6_Å": 2.89, "bonded": "C to 1 Pt; H to 1 Pt; O to 1 Pt"}}, "at_the_top": {"bonds_to_the_slab_Å": {"C5–Pt(s)": [2.13], "H6–Pt(s)": [1.92], "O7–Pt(s)": [2.07]}, "own_bonds_Å": {"C1–H2": 1.1, "C1–H3": 1.1, "C1–H4": 1.1, "C1–C5": 1.51, "C5–H6": 1.21, "C5–O7": 1.31}, "bader_charge_e": -0.17, "bader_charges_e": {"C1": 0.03, "H2": 0.04, "H3": 0.04, "H4": 0.04, "C5": 0.61, "H6": 0.01, "O7": -0.94}, "work_function_eV": {"clean": 5.95, "with_it": 5.53}, "d_band_centre_of_the_bonded_atoms_when_clean_eV": -2.18, "largest_move_of_a_slab_atom_Å": 0.13, "wavenumbers_cm-1": "62i 145 177 193 243 294 337 542 822 885 1013 1063 1085 1287 1333 1409 1413 1681 2933 3007 3040", "structure_Å": "C1 0.00 0.00 3.15; H2 0.82 -0.73 3.25; H3 -0.62 -0.04 4.06; H4 0.42 1.01 3.04; C5 -0.85 -0.35 1.95; H6 -1.63 0.55 1.73; O7 -1.48 -1.50 2.00; Pt(s) 0.23 -0.20 0.12; Pt(s) -2.34 1.00 0.00; Pt(s) -2.01 -1.98 0.06"}}, "notes": ["In RPBE the reactant lies above the free molecule at this structure, so that method's rates here mean little.", "No barrier was sought between the gas and its adsorbed state."], "run_times": ["a search for a fragment's poses with the learned potential PET-MAD (83 atoms): 762 s on 16 vCPUs (Intel Xeon).", "a search for a step's saddles with the learned potential PET-MAD (83 atoms): 1,055 s on 16 vCPUs (AMD EPYC).", "rev-vdW-DF2 search for a saddle and its ends in our DFT code, with the learned potential PET-MAD choosing the steps (83 atoms): 763 s on 16 vCPUs (AMD EPYC).", "rev-vdW-DF2 relaxation of a slab in our DFT code (76 atoms): 85 s on 16 vCPUs (Intel Xeon).", "rev-vdW-DF2 single point on a slab in our DFT code, with a search for lower electronic states, 3 runs (76 to 83 atoms): 26 to 768 s each on 16 vCPUs (AMD EPYC).", "r²SCAN+rVV10 single point on a slab in our DFT code, with a search for lower electronic states, 2 runs (76 to 83 atoms): 201 to 318 s each on 16 vCPUs (AMD EPYC).", "optB88-vdW single point on a slab in our DFT code, with a search for lower electronic states, 2 runs (76 to 83 atoms): 106 to 270 s each on 16 vCPUs (AMD EPYC, Intel Xeon).", "RPBE single point on a slab in our DFT code, with a search for lower electronic states, 2 runs (76 to 83 atoms): 88 s each on 16 vCPUs (Intel Xeon).", "searches for saddles and their ends with a learned potential, and not DFT (83 atoms): 23 s on one shared H100.", "rev-vdW-DF2 force constants of an adsorbate by finite differences in our DFT code, 2 runs (83 atoms): 468 to 1,141 s each on 16 vCPUs (AMD EPYC, Intel Xeon)."]}